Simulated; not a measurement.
{"formula": "Cu8O7", "space_group": "I-4m2", "property": "Raman spectrum", "method": {"name": "harmonic modes at Γ, from force constants by displacements in r²SCAN", "program": "The DFT code, with our own scripts for the modes and their symmetries", "known_error": "In our tests on 8 metals, half of 23 measured Raman lines were met within 2.1%, but three were 13 to 15% off."}, "notes": ["Only a few kinds of bond are examined in naming a mode's motion, so it may also stretch others.", "The lines' areas aren't calculated.", "The magnetic order has less symmetry than the atoms, and the modes are averaged over its domains, so any splitting that it causes is left out.", "Scattering by magnons is left out.", "The k-points can move a metal's low modes far: in our tests a denser mesh raised one by half in one metal, and made a large imaginary one real in another.", "The remaining notes are on the crystal's structure and ground state.", "r²SCAN binds monovalent Cu in oxides too weakly against divalent Cu and the metal, by about 0.1 eV for each Cu atom in our test against measurement. So it makes Cu₂O unstable against CuO and Cu, though the real one is stable.", "Without a U, r²SCAN can turn an insulating oxide or halide with moments into a metal.", "r²SCAN can give a metal moments that are too large, or that the real one lacks, and can choose the wrong order."], "caution": "Some of these results are doubtful; see the notes after them.", "structure": {"cell": {"a": 5.758, "c": 10.097}, "sites": [["Cu", "8i", 0.2537, 0, 0.134], ["Cu", "8i", 0.2534, 0, 0.6211], ["O", "2a", 0, 0, 0], ["O", "2b", 0, 0, 0.5], ["O", "2c", 0, 0.5, 0.25], ["O", "4e", 0, 0, 0.2527], ["O", "4f", 0, 0.5, 0.5145]], "relaxed_in": "r²SCAN", "starting_structure": "a calculated one from the Alexandria database"}, "values": {"lines_allowed_by_symmetry": 28, "strongest_line_cm-1": null, "strongest_line_percent_of_area": null, "strongest_line_efficiency_1e-9_per_cm_per_sr": null, "total_efficiency_1e-9_per_cm_per_sr": null, "lines": [{"frequency_cm-1": 57, "symmetry": "E", "kinetic_energy_and_motion": "Cu 77%, O 23%"}, {"frequency_cm-1": 117, "symmetry": "E", "kinetic_energy_and_motion": "Cu 95%"}, {"frequency_cm-1": 117, "symmetry": "B1", "kinetic_energy_and_motion": "Cu 100%"}, {"frequency_cm-1": 135, "symmetry": "E", "kinetic_energy_and_motion": "Cu 89%"}, {"frequency_cm-1": 146, "symmetry": "A1", "kinetic_energy_and_motion": "Cu 88%"}, {"frequency_cm-1": 156, "symmetry": "B1", "kinetic_energy_and_motion": "Cu 100%"}, {"frequency_cm-1": 156, "symmetry": "B2", "kinetic_energy_and_motion": "Cu 93%"}, {"frequency_cm-1": 174, "symmetry": "E", "kinetic_energy_and_motion": "Cu 91%"}, {"frequency_cm-1": 209, "symmetry": "E", "kinetic_energy_and_motion": "Cu 91%"}, {"frequency_cm-1": 219, "symmetry": "A1", "kinetic_energy_and_motion": "Cu 97%"}, {"frequency_cm-1": 225, "symmetry": "B2", "kinetic_energy_and_motion": "Cu 88%"}, {"frequency_cm-1": 317, "symmetry": "E", "kinetic_energy_and_motion": "O 90%; stretches Cu–O"}, {"frequency_cm-1": 320, "symmetry": "A1", "kinetic_energy_and_motion": "Cu 98%"}, {"frequency_cm-1": 327, "symmetry": "E", "kinetic_energy_and_motion": "O 97%; stretches Cu–O"}, {"frequency_cm-1": 327, "symmetry": "B2", "kinetic_energy_and_motion": "Cu 96%"}, {"frequency_cm-1": 351, "symmetry": "A1", "kinetic_energy_and_motion": "Cu 100%"}, {"frequency_cm-1": 389, "symmetry": "B2", "kinetic_energy_and_motion": "O 93%; stretches Cu–O"}, {"frequency_cm-1": 445, "symmetry": "E", "kinetic_energy_and_motion": "O 94%; stretches Cu–O"}, {"frequency_cm-1": 461, "symmetry": "E", "kinetic_energy_and_motion": "O 93%; stretches Cu–O"}, {"frequency_cm-1": 476, "symmetry": "B2", "kinetic_energy_and_motion": "O 95%; stretches Cu–O"}, {"frequency_cm-1": 485, "symmetry": "E", "kinetic_energy_and_motion": "O 86%; stretches Cu–O"}, {"frequency_cm-1": 523, "symmetry": "A1", "kinetic_energy_and_motion": "O 96%; stretches Cu–O"}, {"frequency_cm-1": 528, "symmetry": "E", "kinetic_energy_and_motion": "O 83%, Cu 17%; stretches Cu–O"}, {"frequency_cm-1": 572, "symmetry": "E", "kinetic_energy_and_motion": "O 81%, Cu 19%; stretches Cu–O"}, {"frequency_cm-1": 588, "symmetry": "B2", "kinetic_energy_and_motion": "O 83%, Cu 17%; stretches Cu–O"}, {"frequency_cm-1": 599, "symmetry": "B2", "kinetic_energy_and_motion": "O 94%; stretches Cu–O"}, {"frequency_cm-1": 607, "symmetry": "A1", "kinetic_energy_and_motion": "O 87%; stretches Cu–O"}, {"frequency_cm-1": 676, "symmetry": "B2", "kinetic_energy_and_motion": "O 93%; stretches Cu–O"}], "optical_modes_by_where_symmetry_allows_them": {"Raman": "6A1 + 2B1", "Raman and infrared": "8B2 + 12E", "neither Raman nor infrared": "2A2"}}, "ground_state": {"method": "r²SCAN", "program": "dft", "energy_above_hull_meV_per_atom": 86, "magnetic_order": "ferrimagnetic", "kind_of_order_is_decided_in_this_method": false}, "notes_on_the_results": {"notes": ["In r²SCAN the crystal has no gap, so any laser would be in resonance.", "A separate calculation of its harmonic spectrum, by frozen waves, found no imaginary mode at its own wavevectors.", "The remaining notes are on the crystal's structure and ground state.", "Another structure of this formula, one from the Materials Project in space group Cm, lies 10 meV per atom below the crystal.", "The magnetic order is undecided, since the lowest states are too close to rank with confidence.", "In its magnetic order, a distortion strains the crystal by up to 2.1% and shifts atoms by up to 0.06 Å, which is averaged out in the structure that is given."]}, "run_times": {"this_property": ["r²SCAN finite-difference Γ-point phonons with their ground state (15 atoms, 567 k-points, spin-polarised): 2.9 h on 16 vCPUs (Intel Xeon)."]}}